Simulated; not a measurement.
{"step": "SiH3CH3* → CH3* + SiH3*", "covered_by": "CH3*, 10 in the cell, or 7.4 a nm²", "face": "Mo₃Si(110)", "about": "Part of a network of reactions for the thermal atomic layer deposition of Mo3Si on itself. The slab was cut from the crystal at rev-vdW-DF2's lattice (a = 4.891 Å), and is 6.7 Å thick, with its lowest 44% of atoms held and Si outermost. In rev-vdW-DF2 it had the lowest surface energy of 15 endings of 5 low-index faces that aren't polar, each in its smallest cell, at chemical potentials midway between those of the film's equilibria with its two neighbouring solids. In rev-vdW-DF2's tests of this slab with Cl, CO and an adatom, a finer k-mesh than the energies' moved an energy of adsorption by up to 0.008 eV (0.5%), a wider cell (where the site was the same) by 0.005 eV (0.3%), and more held layers by 0.05 eV (3.1%), where the percentages are of those energies' mean size.", "method": "Plane-wave PAW DFT in our DFT code. rev-vdW-DF2 made the structures and vibrations, from starts that learned potentials proposed, and r²SCAN+rVV10, optB88-vdW and RPBE are single points on those structures. optB88-vdW is close kin to rev-vdW-DF2, so their agreement shows little. RPBE has no dispersion, so it binds large fragments too weakly, to the slab and to each other. A star marks what is adsorbed. Energies are electronic, with no zero-point energy unless they say so. PET-MAD ran with D3 dispersion. The slab is Mo48Si24, with its lowest 32 atoms held, in a cell of 1.35 nm² by 22.5 Å, with a dipole correction. Its k-mesh is 2×2 shifted for structures and 3×3 shifted for energies, which are extrapolated from a Gaussian smearing of 0.2 eV. Each energy had a search for lower electronic states. rev-vdW-DF2's also tested for a magnet, and the other methods have spin only where it found one. In a bond or a structure the slab's atoms are marked (s) and the layer's (l), and z is from the slab's highest atom under the layer alone. Atoms count as bonded within 1.22 times the sum of their covalent radii plus 0.1 Å, and hollows of different stacking aren't told apart. Wavenumbers are with the slab held still, so by the reduced mass the stretch of a bond to one of its atoms is too low, by up to about half where that atom is much the lighter. The layer is held still too, so the stretch of a heavy atom's bond to one of its light atoms can be several times too low. The layer's copies are spectators, and whatever the equation names is added to them. Every structure has that same count, which stay whole on the slab but are arranged anew, and its energy is taken against the layer alone, as its own search arranged it, which needn't be the lowest way. What is added can squeeze the spectators into the rest of a small cell, which can cost more than on a wide face at this coverage. Only a metal atom that is added, bare or in a complex, may bond to spectators, and not if one of its ligands is their like. Any other bond to one counts as another species, and so as another step. Whether such a layer would form, or last at a process's temperature, isn't tested here. Each reactant and product is at its lowest found, in a cell of its own with the whole layer. But SiH3CH3* was sought by landing the free molecule, so a lower form may lie behind a barrier. A path may pass through such a form, and the values still count from the given one.", "the_layer_alone_in_rev-vdW-DF2": {"copies_by_their_bonds": {"C to 1 Si": 8, "C to 1 Mo": 2}}, "search": "The learned potential PET-MAD began 18 scans and 40 guesses with the bonds half made, tried tops in 64 further arrangements of the spectators, and refined the lowest. DFT tried 2 of its lowest paths, and a lower one may exist. Moves between sites, of the spectators too, are taken to be faster than the step.", "known_errors": ["Against 15 barriers of small molecules on Ru, Rh, Ir and NiAl, derived from measurements (three are those of functionals that match molecular beams, one of them RPBE), the mean absolute error was 0.41 eV (46% of the mean size) in rev-vdW-DF2, 0.50 (55%) in r²SCAN+rVV10, 0.35 (39%) in optB88-vdW and 0.16 (18%) in RPBE. On average rev-vdW-DF2 put the 7 from the gas 0.56 eV (77%) too low, the 5 splittings on the surface 0.29 eV (31%) too low and the 3 recombinations 0.28 eV (22%) too high. In rev-vdW-DF2, 29 differences between them of over 0.2 eV (0.87 on average) were 58% off, and 86% had the right sign. So rev-vdW-DF2 missed our pass mark (0.2 eV and 25%, with differences under 50% off and 85% right in sign). RPBE met it. Trends between faces are barely tested. No measured case had a halogen, a precursor or a large ligand, or was on Mo or a silicide.", "That check is of clean faces. Among spectators only two values were checked, water's binding among O on Ru and CO's barrier to burning among O on Rh (with 0.44 of a layer, against the measured 0.5), and the mean absolute error was 0.18 eV (20% of the mean size) in rev-vdW-DF2, 0.33 (37%) in r²SCAN+rVV10, 0.18 (21%) in optB88-vdW and 0.27 (30%) in RPBE. These are too few for a pass.", "A lower arrangement may exist. A fragment that is no step's reactant has seldom had such a start.", "Of 161 random states and tops on covered faces, a search twice as long from another seed found one lower by over 0.1 eV for 29 (18%), by 1.12 eV at most, and only a higher one for 25. It found one for 1 of the 2 that had none.", "In 14 random cases with no spin in the narrower cells, VASP's r²SCAN+rVV10 gave the saddles' heights over their two ends within 0.008 eV of this program's on average (1.0% of their mean size), and 0.04 eV at worst."], "outcome": "The top is a saddle that was converged on DFT's forces, with a negative curvature along its mode. DFT relaxations from its two sides gave the structures before and after it. Those could stop at 0.05 eV/Å, so either may be a shelf and no true minimum.", "top_above_the_reactants_eV": {"covered": {"rev-vdW-DF2": 0.87, "r²SCAN+rVV10": 0.9, "optB88-vdW": 0.89, "RPBE": 1.07, "range": "0.20 eV, 21% of their mean size (0.03 eV without RPBE)"}, "clean": {"rev-vdW-DF2": 0.89, "r²SCAN+rVV10": 0.88, "optB88-vdW": 0.96, "RPBE": 0.99}}, "top_above_the_free_molecule_eV": {"covered": {"rev-vdW-DF2": 0.56, "r²SCAN+rVV10": 0.44, "optB88-vdW": 0.75, "RPBE": 2.13, "range": "1.69 eV, 174% of their mean size (0.31 eV without RPBE)", "signs": "agree"}, "clean": {"rev-vdW-DF2": -0.54, "r²SCAN+rVV10": -0.66, "optB88-vdW": -0.34, "RPBE": 0.24}}, "top_above_the_products_eV": {"covered": {"rev-vdW-DF2": 0.29, "r²SCAN+rVV10": 0.29, "optB88-vdW": 0.33, "RPBE": 0.35, "range": "0.06 eV, 19% of their mean size (0.04 eV without RPBE)"}, "clean": {"rev-vdW-DF2": 0.71, "r²SCAN+rVV10": 0.72, "optB88-vdW": 0.74, "RPBE": 0.76}}, "reaction_energy_eV": {"covered": {"rev-vdW-DF2": 0.57, "r²SCAN+rVV10": 0.61, "optB88-vdW": 0.56, "RPBE": 0.72, "range": "0.16 eV, 26% of their mean size (0.05 eV without RPBE)", "signs": "agree"}, "clean": {"rev-vdW-DF2": 0.18, "r²SCAN+rVV10": 0.16, "optB88-vdW": 0.22, "RPBE": 0.23}}, "rise_of_the_top_from_the_clean_face_eV": {"rev-vdW-DF2": 1.1, "r²SCAN+rVV10": 1.1, "optB88-vdW": 1.08, "RPBE": 1.9, "range": "0.82 eV, 63% of their mean size (0.02 eV without RPBE)", "signs": "agree"}, "rates": {"about": "By transition-state theory, at kT/h over the highest in free energy of the top and the two sides, with no tunnelling, diffusion or count of equivalent paths. Where two fragments meet, a constant is per site, and is to be multiplied by both coverages. The adsorbate's atoms vibrate harmonically on a rigid slab, with imaginary modes and those under 50 cm⁻¹ raised to that, which understates the entropy of what is loosely bound. They leave out the layer's own vibrations and the entropy of its arrangements.", "°C": [200, 300, 400], "forward": {"rev-vdW-DF2_zero_point_change_to_the_top_eV": -0.01, "rev-vdW-DF2_prefactor_over_the_top_at_300_°C_per_s": "3.6e+12", "log10_rate_constant_per_s": {"rev-vdW-DF2": [3.4, 5.0, 6.2], "r²SCAN+rVV10": [3.0, 4.7, 5.9], "optB88-vdW": [3.1, 4.8, 6.0], "RPBE": [1.2, 3.2, 4.6], "range": [2.2, 1.8, 1.6], "range_without_RPBE": [0.4, 0.3, 0.3]}}, "backward": {"rev-vdW-DF2_zero_point_change_to_the_top_eV": 0.0, "rev-vdW-DF2_prefactor_over_the_top_at_300_°C_per_s": "8.7e+12", "log10_rate_constant_per_s": {"rev-vdW-DF2": [9.8, 10.4, 10.8], "r²SCAN+rVV10": [9.8, 10.4, 10.8], "optB88-vdW": [9.4, 10.0, 10.4], "RPBE": [9.2, 9.9, 10.3], "range": [0.6, 0.5, 0.5], "range_without_RPBE": [0.4, 0.4, 0.4]}}, "from_the_gas": {"about": "Of an ideal gas that is trapped at every collision, and then either leaves or takes this step, on 15 sites a nm². It assumes a free way to where the path begins, which may be a ready hole in the layer, so the real chance may be orders of magnitude lower.", "collisions_per_site_and_s_at_10_Pa": [12000.0, 11000.0, 10000.0], "log10_chance_per_collision_if_the_way_in_is_free": {"rev-vdW-DF2": [-11.1, -10.0, -9.2], "r²SCAN+rVV10": [-9.8, -8.9, -8.3], "optB88-vdW": [-13.1, -11.7, -10.6], "RPBE": [-27.9, -23.9, -21.0], "range": [18.1, 15.0, 12.7], "range_without_RPBE": [3.3, 2.8, 2.3]}}}, "in_rev-vdW-DF2": {"apart": {"SiH3CH3*": "Si to 2 Mo and 2 Si; H to 1 Mo (×2); H to 1 Si", "CH3*": "C to 1 Mo", "SiH3*": "Si to 2 Mo and 2 Si; H to 1 Mo (×2)"}, "along_the_path": {"before": {"eV_against_the_top_on_the_structures_mesh": -0.67, "parting_C1–Si5_Å": 1.91, "bonded": "Si to 2 Mo and 1 Si; H to 1 Mo (×2)"}, "top": {"eV_against_the_top_on_the_structures_mesh": 0.0, "parting_C1–Si5_Å": 2.29, "bonded": "C to 1 Si; Si to 2 Mo and 2 Si; H to 1 Mo (×2)"}, "after": {"eV_against_the_top_on_the_structures_mesh": -0.14, "parting_C1–Si5_Å": 2.8, "bonded": "C to 1 Si; Si to 2 Mo and 2 Si; H to 1 Mo (×2)"}}, "at_the_top": {"bonds_to_the_slab_Å": {"C1–Si(s)": [2.11], "Si5–Si(s)": [2.42, 2.74], "Si5–Mo(s)": [2.44, 2.53], "H6–Mo(s)": [1.8], "H7–Mo(s)": [1.82]}, "own_bonds_Å": {"C1–H2": 1.1, "C1–H3": 1.1, "C1–H4": 1.1, "C1–Si5": 2.29, "Si5–H6": 1.76, "Si5–H7": 1.67, "Si5–H8": 1.49}, "bader_charge_e": -0.67, "bader_charges_e": {"C1": -0.69, "H2": 0.02, "H3": 0.03, "H4": 0.07, "Si5": 1.49, "H6": -0.45, "H7": -0.53, "H8": -0.62}, "work_function_eV": {"the_layer_alone": 4.2, "with_it": 4.16}, "wavenumbers_cm-1": "205i 173 200 218 257 356 380 509 539 603 656 716 830 944 1190 1256 1377 1395 1576 1648 2166 2930 3012 3020", "to_the_nearest_spectators_Å": ["H4–H(l) 2.03", "H3–H(l) 2.22", "H2–H(l) 2.41"], "structure_Å": "C1 0.00 0.00 1.99; H2 0.09 -0.97 2.50; H3 -0.50 0.73 2.64; H4 1.03 0.38 1.86; Si5 -2.08 -0.59 1.22; H6 -2.75 1.03 1.05; H7 -1.58 -2.18 1.07; H8 -2.43 -0.65 2.67; Si(s) -0.16 0.01 -0.12; Mo(s) -1.85 -2.19 -0.73; Mo(s) -2.67 0.76 -0.72; Si(s) -4.35 -1.53 0.02; H(l) 2.20 2.03 1.88; H(l) -0.99 2.73 1.80; H(l) 2.16 -1.84 1.62"}}, "notes": ["In RPBE the reactant lies above the free molecule at this structure, so barriers and rates from that state mean little there."], "run_times": ["a search for a fragment's layers with the learned potential PET-MAD (168 atoms): 8,028 s on 16 vCPUs (AMD EPYC).", "anneals by molecular dynamics, and relaxations with a learned potential, and not DFT (112 atoms): 88 s on one shared H100.", "relaxations with a learned potential, and not DFT (112 atoms): 1 s on one shared H100.", "rev-vdW-DF2 relaxation of a slab in our DFT code, 5 runs (112 atoms): 105 to 276 s each on 16 vCPUs (AMD EPYC, Intel Xeon).", "rev-vdW-DF2 single point on a slab in our DFT code, with a search for lower electronic states, 3 runs (112 to 120 atoms): 39 to 407 s each on 16 vCPUs (AMD EPYC, Intel Xeon).", "a search for a fragment's poses with the learned potential PET-MAD (80 atoms): 609 s on 16 vCPUs (AMD EPYC).", "a search for a step's saddles with the learned potential PET-MAD, 2 runs (80 to 120 atoms): 945 to 2,757 s each on 16 vCPUs (AMD EPYC, Intel Xeon).", "a search for a fragment's poses among spectators with the learned potential PET-MAD (120 atoms): 1,079 s on 16 vCPUs (AMD EPYC).", "rev-vdW-DF2 search for a saddle and its ends in our DFT code, with the learned potential PET-MAD choosing the steps (120 atoms): 1,600 s on 16 vCPUs (Intel Xeon).", "r²SCAN+rVV10 single point on a slab in our DFT code, with a search for lower electronic states, 2 runs (112 to 120 atoms): 177 to 474 s each on 16 vCPUs (AMD EPYC, Intel Xeon).", "optB88-vdW single point on a slab in our DFT code, with a search for lower electronic states, 2 runs (112 to 120 atoms): 81 to 91 s each on 16 vCPUs (AMD EPYC, Intel Xeon).", "RPBE single point on a slab in our DFT code, with a search for lower electronic states, 2 runs (112 to 120 atoms): 65 to 147 s each on 16 vCPUs (AMD EPYC, Intel Xeon).", "rev-vdW-DF2 force constants of an adsorbate by finite differences in our DFT code, 2 runs (120 atoms): 470 to 682 s each on 16 vCPUs (Intel Xeon)."]}